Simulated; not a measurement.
{"fragment": "H", "formula": "H", "covered_by": "N*, 6 in the cell, or 5.8 a nm²", "face": "Ir(111)", "about": "Part of a network of reactions for the thermal atomic layer deposition of Ir on itself. The slab was cut from the crystal at rev-vdW-DF2's lattice (a = 3.859 Å), and is 11.1 Å thick, with its lowest 67% of atoms held. In rev-vdW-DF2's tests of this slab with Cl, CO and an adatom, a finer k-mesh than the energies' moved an energy of adsorption by up to 0.02 eV (1.0%), a wider cell (where the site was the same) by 0.05 eV (2.3%), and more held layers by 0.06 eV (2.9%), where the percentages are of those energies' mean size.", "method": "Plane-wave PAW DFT in our DFT code. rev-vdW-DF2 made the structures and vibrations, from starts that learned potentials proposed, and r²SCAN+rVV10, optB88-vdW and RPBE are single points on those structures. optB88-vdW is close kin to rev-vdW-DF2, so their agreement shows little. RPBE has no dispersion, so it binds large fragments too weakly, to the slab and to each other. A star marks what is adsorbed. Energies are electronic, with no zero-point energy unless they say so. PET-MAD ran with D3 dispersion. The slab is Ir96, with its lowest 64 atoms held, in a cell of 1.03 nm² by 25 Å, with a dipole correction. Its k-mesh is 2×2 shifted for structures and 3×3 shifted for energies, which are extrapolated from a Gaussian smearing of 0.2 eV. Each energy had a search for lower electronic states. rev-vdW-DF2's also tested for a magnet, and the other methods have spin only where it found one. In a bond or a structure the slab's atoms are marked (s) and the layer's (l), and z is from the slab's highest atom under the layer alone. Atoms count as bonded within 1.22 times the sum of their covalent radii plus 0.1 Å, and hollows of different stacking aren't told apart. Wavenumbers are with the slab held still, so by the reduced mass the stretch of a bond to one of its atoms is too low, by up to about half where that atom is much the lighter. The layer is held still too, so the stretch of a heavy atom's bond to one of its light atoms can be several times too low. The layer's copies are spectators, and whatever the equation names is added to them. Every structure has that same count, which stay whole on the slab but are arranged anew, and its energy is taken against the layer alone, as its own search arranged it, which needn't be the lowest way. What is added can squeeze the spectators into the rest of a small cell, which can cost more than on a wide face at this coverage. Only a metal atom that is added, bare or in a complex, may bond to spectators, and not if one of its ligands is their like. Any other bond to one counts as another species, and so as another step. Whether such a layer would form, or last at a process's temperature, isn't tested here.", "the_layer_alone_in_rev-vdW-DF2": {"copies_by_their_bonds": {"N to 3 Ir": 6}}, "known_errors": ["Against 9 binding energies of H, O and small molecules on Ru, Rh and Ir, derived from measurements, the mean absolute error was 0.33 eV (29% of the mean size) in rev-vdW-DF2, 0.49 (43%) in r²SCAN+rVV10, 0.33 (29%) in optB88-vdW and 0.29 (25%) in RPBE. In rev-vdW-DF2, all of them were too strong. RPBE's error is mostly that of NH₃ and two alkanes, which it binds too weakly or not at all. In rev-vdW-DF2, 7 differences between them of over 0.2 eV (0.61 on average) were 25% off, and 100% had the right sign. So rev-vdW-DF2 missed our pass mark (0.2 eV and 25%, with differences under 50% off and 85% right in sign). Trends between faces are barely tested. No measured case had a halogen, a precursor or a large ligand, or was on Mo or a compound.", "That check is of clean faces. Among spectators only two values were checked, water's binding among O on Ru and CO's barrier to burning among O on Rh (with 0.44 of a layer, against the measured 0.5), and the mean absolute error was 0.18 eV (20% of the mean size) in rev-vdW-DF2, 0.33 (37%) in r²SCAN+rVV10, 0.18 (21%) in optB88-vdW and 0.27 (30%) in RPBE. These are too few for a pass.", "A lower arrangement may exist. A fragment that is no step's reactant has seldom had such a start.", "Of 161 random states and tops on covered faces, a search twice as long from another seed found one lower by over 0.1 eV for 29 (18%), by 1.12 eV at most, and only a higher one for 25. It found one for 1 of the 2 that had none.", "In 14 random cases with no spin in the narrower cells, VASP's r²SCAN+rVV10 gave the saddles' heights over their two ends within 0.008 eV of this program's on average (1.0% of their mean size), and 0.04 eV at worst."], "search": "The learned potential PET-MAD relaxed 72 starts, and then 32 changes to the lowest. Another learned potential relaxed the lowest again. DFT relaxed 5 of the proposed structures.", "reaction": "0.5 H2(g) → H*", "its_energy_eV": {"covered": {"rev-vdW-DF2": -0.46, "r²SCAN+rVV10": -0.59, "optB88-vdW": -0.41, "RPBE": -0.3, "range": "0.29 eV, 66% of their mean size (0.18 eV without RPBE)", "signs": "agree"}, "clean": {"rev-vdW-DF2": -0.5, "r²SCAN+rVV10": -0.62, "optB88-vdW": -0.47, "RPBE": -0.37}}, "rise_from_the_clean_face_eV": {"rev-vdW-DF2": 0.04, "r²SCAN+rVV10": 0.03, "optB88-vdW": 0.06, "RPBE": 0.08, "range": "0.05 eV, of values near zero (0.03 eV without RPBE)", "signs": "too near zero to tell"}, "in_rev-vdW-DF2": {"bonded": "H to 1 Ir", "bonded_on_the_clean_face": "H to 1 Ir", "bonds_to_the_slab_Å": {"H1–Ir(s)": [1.6]}, "bader_charge_e": -0.05, "work_function_eV": {"the_layer_alone": 6.12, "with_it": 6.11}, "wavenumbers_cm-1": "495 498 2114", "to_the_nearest_spectators_Å": ["H1–N(l) 3.22", "H1–N(l) 3.25", "H1–N(l) 3.25"], "structure_Å": "H1 0.00 0.00 1.47; Ir(s) -0.01 0.01 -0.14; N(l) 2.72 -1.67 1.05; N(l) 0.08 3.23 1.06; N(l) -2.85 -1.51 1.06"}, "run_times": ["a search for a fragment's layers with the learned potential PET-MAD (116 atoms): 1,474 s on 16 vCPUs (AMD EPYC).", "anneals by molecular dynamics, and relaxations with a learned potential, and not DFT (102 atoms): 120 s on one shared H100.", "relaxations with a learned potential, and not DFT, 2 runs (102 to 103 atoms): 1 s each on one shared H100.", "rev-vdW-DF2 relaxation of a slab in our DFT code, 9 runs (102 to 103 atoms): 79 to 296 s each on 16 vCPUs (AMD EPYC, Intel Xeon).", "rev-vdW-DF2 single point on a slab in our DFT code, with a search for lower electronic states, 4 runs (102 to 103 atoms): 44 to 541 s each on 16 vCPUs (AMD EPYC).", "a search for a fragment's poses with the learned potential PET-MAD (97 atoms): 74 s on 16 vCPUs (Intel Xeon).", "a search for a fragment's poses among spectators with the learned potential PET-MAD (103 atoms): 255 s on 16 vCPUs (Intel Xeon).", "r²SCAN+rVV10 single point on a slab in our DFT code, with a search for lower electronic states, 2 runs (102 to 103 atoms): 258 to 569 s each on 16 vCPUs (AMD EPYC, Intel Xeon).", "optB88-vdW single point on a slab in our DFT code, with a search for lower electronic states, 2 runs (102 to 103 atoms): 73 to 136 s each on 16 vCPUs (AMD EPYC, Intel Xeon).", "RPBE single point on a slab in our DFT code, with a search for lower electronic states, 2 runs (102 to 103 atoms): 52 to 59 s each on 16 vCPUs (AMD EPYC).", "rev-vdW-DF2 force constants of an adsorbate by finite differences in our DFT code (103 atoms): 196 s on 16 vCPUs (Intel Xeon)."]}